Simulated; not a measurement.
{"formula": "CaIr2Zn3", "space_group": "Cmcm", "property": "electric field gradients and quadrupole couplings", "method": {"name": "r²SCAN", "program": "dft", "known_error": "These runs use's own PAW data, which differ from the ground state's."}, "notes": ["The gradients are for atoms at rest. Vzz is the tensor's principal value of largest size. A coupling is the size of eQVzz/h, for the isotope's tabulated quadrupole moment Q (Stone, IAEA, INDC(NDS)-0833, 2021). A site's number counts its element's sites in the structure's order.", "Spin–orbit coupling is left out, which can move the gradients at and beside Ir. In our tests it moved some heavy elements' by next to nothing, and Bi's in Bi₂Se₃ by over half."], "caution": "Some of these results are doubtful; see the notes after them.", "values": {"sites": {"Ca": {"Vzz_1e21_V_per_m2": -4.33, "asymmetry": 0.19, "isotope": "43Ca", "quadrupole_coupling_size_MHz": 4.27, "highest_NQR_line_MHz": 0.912}, "Ir": {"Vzz_1e21_V_per_m2": -38.1, "asymmetry": 0.27, "Vzz_axis": "along c", "isotope": "191Ir", "quadrupole_coupling_size_MHz": 752, "highest_NQR_line_MHz": 381}, "Zn1": {"Vzz_1e21_V_per_m2": -11.3, "asymmetry": 0.84, "isotope": "67Zn", "quadrupole_coupling_size_MHz": 33.5, "highest_NQR_line_MHz": 9.08}, "Zn2": {"Vzz_1e21_V_per_m2": 10.9, "asymmetry": 0.87, "isotope": "67Zn", "quadrupole_coupling_size_MHz": 32.2, "highest_NQR_line_MHz": 8.69}}}, "structure": {"cell": {"a": 9.252, "b": 8.12, "c": 5.663}, "sites": [["Ca", "4c", 0, 0.1433, 0.25], ["Ir", "8e", 0.2748, 0, 0], ["Zn", "4c", 0, 0.524, 0.25], ["Zn", "8g", 0.1955, 0.7624, 0.25]], "relaxed_in": "r²SCAN", "starting_structure": "a calculated one from the Open Quantum Materials Database"}, "ground_state": {"method": "r²SCAN", "program": "dft", "energy_above_hull_meV_per_atom": 44, "magnetic_order": "none"}, "notes_on_the_results": {"notes": ["By Löwdin's projections in the DFT code, Ir's d orbitals hold 8.50 electrons, and dxy + dx²−y² − (dxz + dyz)/2 − dz² is +0.17, with z along the axis of Vzz. These counts move charge from anions to cations, so they compare only between sites with like neighbours, and to about 0.03 electron. A positive imbalance makes Vzz more positive, but uneven p orbitals, which aren't counted, often outweigh it.", "The gradient at Ir is less sure than the known error says.", "At Ca, Zn1 and Zn2, a coarser mesh of k-points may change the gradient by up to a quarter, or by 0.04 × 10²¹ V/m² where it is small.", "Where the asymmetry is near 1, Vzz's sign and axis say little.", "The remaining notes are on the crystal's structure and ground state.", "The crystal lies 44 meV per atom above another structure of this formula, one built by analogy with a form of CaNi₂Zn₃, in space group P6/mmm."]}, "run_times": {"this_property": ["r²SCAN single point with electric field gradients (12 atoms, 896 k-points): 66 s on 4 vCPUs (Intel Xeon).", "r²SCAN single point with electric field gradients on a coarser k-mesh as a check (12 atoms, 420 k-points): 20 s on 4 vCPUs (Intel Xeon).", "r²SCAN single point (12 atoms, 420 k-points): 14 s on 16 vCPUs (AMD EPYC).", "Together these used 9.5 vCPU-minutes."]}}